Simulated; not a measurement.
{"material": "amorphous SiO₂/largely crystalline HfO₂ with an oxide layer of Ta", "family": "dipole layers between amorphous silica and largely crystalline hafnia", "design": {"dopant": "Ta", "codopant": null, "share": 50}, "added_cations_1e14_per_cm2": {"Ta": 7.26}, "method": "Learned potentials made this structure. NEP89 quenched the two films, and PET-MAD relaxed them, and then, with every mass set to 25 u, melted the middle of the stack at 5000 K, held it at 3200 K for 4.5 ps, cooled it to 1400 K in 9 ps and then to 100 K, and relaxed it. r²SCAN at 500 eV (PAW, Γ point, dipole correction) then relaxed it for up to 12 steps, towards 0.12 eV/Å. Atoms tagged 0 stayed where the potentials put them, and those tagged 2 moved as one body. The undoped stacks' and crystalline oxides' values were calculated beforehand in the DFT code, with the same PAW files. A threshold shift is the vacuum step of a blank, which is the same stack with a layer of HfO₂, less this stack's.", "check_against_measurements": "This method missed its check: for six elements, differences between mean shifts were 0.32 V off, where 0.25 was allowed and predicting no change gives 0.44. That supports a large change's direction, and not its size. The other quantities are unchecked.", "limits": "There is no silicon channel, gate metal or fixed charge, and the layer was put at the interface by hand. The potentials have no explicit long-range electrostatics. PET-MAD's energies favour large dipoles more than r²SCAN's do, so it probably exaggerates differences between layers. The slab's free faces can set its gap. The melt's height is fixed by an assumed volume for each oxide, which the added thickness mostly repeats.", "note": "This is one small glass. Its step scatters from glass to glass by 0.6 to 1.2 V, depending on the layer, so only the mean of many is a prediction. A state's shares are as the DFT code divides it among the atoms, and another division would give other shares.", "zero_of_the_shifts": "The blank only adds HfO₂ to HfO₂, which should shift nothing, yet its vacuum step lies 0.26 ± 0.05 V from that of the stack with no layer, for an unknown cause. So the zero of these shifts is unsure by about that much, and those from the blank were mostly more negative than the measured ones. This layer's mean shift is negative from the blank and positive from the stack with no layer, so the calculation doesn't show which way it moves a threshold.", "threshold_shift_of_all_cells_V": {"mean": -0.119, "standard_error": 0.067, "cells": 127, "mean_from_the_stack_with_no_layer": 0.142}, "r2SCAN": {"vacuum_step_hafnia_less_silica_eV": -0.248, "slab_gap_eV": 3.406, "highest_filled_state_shares": {"O": 0.95, "Si": 0.0, "Hf": 0.05, "Ta": 0.0}, "lowest_empty_state_shares": {"O": 0.36, "Si": 0.01, "Hf": 0.01, "Ta": 0.62}, "threshold_shift_V": -1.397, "largest_force_left_eV_per_angstrom": 0.105, "dopants": {"Ta": {"effective_coordination_number": 4.86, "oxygen_bond_angstrom": 1.922, "share_of_its_oxygens_on_Si": 0.3, "share_of_its_oxygens_on_Hf": 0.47}}, "Si_O_Si_bridges": 43, "oxygens_on_one_Si": 10, "O_O_bonds": 0}, "structure_from_the_learned_potentials": {"cell_angstrom": [10.5, 10.5, 30.0], "elements": "O Si Si O O Si Si O O Si O O Si O O O O O Si O O O O O O O O O Si O O Si O O O Si Si O O O Si O O O Si O O Si O O Si Si Si O Si O O O O Si O O Si Si Si O Si Si O O O O O O Hf O Hf Hf O O O O Hf Hf O Hf O O O O O O Hf Hf O O Hf Hf O O Hf O O Hf Hf O O O O Hf Hf O O Hf O O Hf O O O O O Hf O O Hf O Hf O Hf O O O O Hf O O O Hf O O O O Hf O O O O O O O Ta O Ta O O Ta O O Ta O O Ta O O O O Ta O Ta Ta O", "tags": "0111010000010110100011110101010100000000111101111010001110010101110110011122112221212211122212112211221222211112112111221212121112222212112211211111111111111111111111111111", "positions_angstrom": [[0.079, 10.281, 7.833], [3.745, 3.633, 14.754], [5.618, 5.611, 10.358], [1.094, 3.614, 9.988], [1.404, 2.57, 7.629], [6.572, 2.885, 9.27], [5.028, 10.358, 7.197], [2.867, 2.865, 5.519], [10.083, 4.404, 7.853], [9.795, 4.608, 6.241], [2.537, 8.238, 8.601], [7.736, 2.308, 10.238], [1.362, 2.436, 6.008], [8.034, 7.515, 12.24], [4.522, 0.695, 11.544], [9.0, 10.304, 5.674], [6.476, 6.971, 9.958], [5.268, 10.115, 8.776], [1.043, 3.939, 8.429], [8.203, 4.44, 5.89], [8.843, 9.008, 9.212], [5.776, 5.925, 11.971], [10.013, 2.69, 11.862], [0.678, 8.993, 10.078], [4.459, 1.349, 6.894], [0.251, 7.915, 12.615], [0.972, 0.906, 5.617], [2.947, 0.16, 9.604], [0.024, 10.211, 6.196], [1.374, 4.343, 12.507], [4.045, 9.175, 6.664], [3.56, 1.596, 12.597], [6.815, 3.069, 7.673], [0.403, 8.743, 5.674], [2.076, 5.134, 8.034], [9.358, 0.05, 8.885], [3.682, 5.298, 8.256], [0.218, 3.483, 5.481], [10.279, 6.094, 5.792], [7.656, 1.917, 5.554], [2.258, 9.206, 9.9], [9.737, 5.658, 13.153], [4.904, 7.938, 14.5], [2.208, 1.995, 11.795], [0.621, 7.326, 6.414], [4.093, 5.468, 9.82], [4.212, 2.879, 13.35], [4.508, 0.627, 9.863], [5.516, 8.542, 11.785], [2.228, 7.192, 6.204], [9.571, 6.914, 12.135], [4.264, 2.882, 6.365], [7.805, 0.562, 6.419], [8.265, 0.832, 7.964], [8.869, 1.714, 11.238], [5.177, 2.062, 9.528], [6.425, 4.358, 9.852], [6.435, 10.212, 6.415], [4.238, 3.925, 7.622], [1.45, 8.949, 12.819], [4.31, 6.599, 7.503], [9.803, 6.783, 10.497], [3.308, 7.849, 7.213], [1.051, 3.126, 11.52], [10.094, 7.963, 9.397], [9.758, 0.804, 10.224], [7.058, 3.302, 6.102], [6.575, 7.336, 11.564], [2.613, 8.953, 11.555], [5.545, 3.432, 5.486], [0.199, 7.421, 7.999], [8.139, 0.927, 12.442], [9.732, 7.356, 20.805], [1.82, 3.823, 20.685], [4.218, 3.8, 22.993], [0.336, 3.803, 24.468], [5.806, 8.983, 20.404], [3.236, 7.274, 19.11], [5.633, 5.555, 22.511], [3.104, 5.55, 22.705], [2.778, 0.299, 24.516], [6.983, 7.276, 20.618], [6.881, 2.05, 24.094], [0.661, 5.552, 20.386], [8.355, 5.551, 22.706], [6.882, 9.049, 24.094], [2.132, 3.546, 14.841], [1.732, 0.319, 20.405], [9.764, 5.535, 18.958], [8.027, 7.299, 24.518], [5.587, 3.803, 24.466], [5.63, 2.053, 22.508], [3.332, 3.968, 19.236], [1.633, 9.048, 24.095], [5.31, 3.261, 18.671], [7.785, 3.117, 17.151], [1.632, 5.549, 24.096], [4.219, 7.301, 22.995], [4.535, 5.673, 18.946], [7.0, 0.184, 20.777], [1.632, 2.05, 24.094], [0.336, 0.303, 24.467], [7.36, 9.061, 18.929], [9.469, 3.8, 22.994], [9.468, 7.302, 22.994], [0.336, 7.305, 24.47], [0.382, 2.054, 22.51], [8.923, 1.856, 14.902], [9.717, 0.356, 20.737], [8.467, 7.178, 19.153], [5.898, 5.535, 20.399], [3.105, 9.049, 22.706], [7.68, 1.92, 19.288], [8.453, 3.891, 19.259], [8.028, 0.299, 24.516], [9.774, 3.741, 20.85], [1.814, 0.079, 15.363], [4.459, 3.758, 20.912], [2.777, 7.297, 24.518], [3.104, 2.052, 22.705], [7.027, 3.815, 20.736], [8.354, 9.051, 22.706], [3.314, 0.105, 18.779], [2.778, 3.8, 24.519], [2.042, 5.504, 18.827], [9.468, 0.301, 22.993], [4.477, 0.393, 20.725], [5.875, 2.027, 20.382], [5.408, 0.871, 18.226], [4.217, 0.301, 22.993], [5.586, 0.305, 24.466], [0.383, 5.555, 22.511], [8.354, 2.052, 22.704], [5.586, 7.304, 24.469], [0.736, 9.035, 20.354], [0.382, 9.054, 22.51], [1.528, 6.251, 14.855], [9.844, 9.131, 18.81], [6.883, 5.549, 24.095], [5.633, 9.054, 22.511], [4.451, 7.319, 20.888], [2.555, 2.129, 18.872], [8.028, 3.799, 24.518], [0.824, 2.137, 20.284], [3.423, 0.44, 13.758], [0.684, 9.068, 16.096], [4.546, 8.893, 18.873], [3.139, 0.069, 16.76], [1.776, 7.287, 20.623], [0.923, 10.31, 13.43], [8.776, 7.516, 17.083], [9.474, 9.162, 16.755], [0.68, 1.428, 16.193], [3.361, 6.922, 15.151], [2.041, 8.967, 18.775], [7.296, 5.531, 18.855], [0.647, 4.774, 14.246], [10.16, 2.614, 18.528], [4.097, 5.235, 14.744], [7.738, 0.541, 14.305], [8.549, 9.557, 15.073], [3.355, 7.18, 16.897], [4.579, 9.293, 13.245], [6.538, 1.253, 15.594], [4.524, 3.024, 16.046], [6.045, 10.212, 13.722], [8.839, 0.467, 17.408], [9.651, 2.439, 16.602], [2.601, 8.478, 13.972], [8.368, 0.136, 19.387], [5.948, 2.265, 17.107], [10.155, 4.064, 15.707]]}, "structure_after_r2SCAN": {"cell_angstrom": [10.5, 10.5, 30.0], "elements": "O Si Si O O Si Si O O Si O O Si O O O O O Si O O O O O O O O O Si O O Si O O O Si Si O O O Si O O O Si O O Si O O Si Si Si O Si O O O O Si O O Si Si Si O Si Si O O O O O O Hf O Hf Hf O O O O Hf Hf O Hf O O O O O O Hf Hf O O Hf Hf O O Hf O O Hf Hf O O O O Hf Hf O O Hf O O Hf O O O O O Hf O O Hf O Hf O Hf O O O O Hf O O O Hf O O O O Hf O O O O O O O Ta O Ta O O Ta O O Ta O O Ta O O O O Ta O Ta Ta O", "tags": "0111010000010110100011110101010100000000111101111010001110010101110110011122112221212211122212112211221222211112112111221212121112222212112211211111111111111111111111111111", "positions_angstrom": [[0.079, 10.281, 7.833], [3.77, 3.811, 14.561], [5.61, 5.697, 10.328], [1.055, 3.646, 9.968], [1.404, 2.57, 7.629], [6.573, 2.948, 9.266], [5.028, 10.358, 7.197], [2.867, 2.865, 5.519], [10.083, 4.404, 7.853], [9.795, 4.608, 6.241], [2.537, 8.238, 8.601], [7.788, 2.411, 10.164], [1.362, 2.436, 6.008], [8.016, 7.662, 12.117], [4.458, 0.779, 11.456], [9.0, 10.304, 5.674], [6.463, 7.033, 9.855], [5.268, 10.115, 8.776], [1.043, 3.939, 8.429], [8.203, 4.44, 5.89], [8.832, 9.017, 9.202], [5.753, 6.101, 11.912], [9.98, 2.747, 11.839], [0.674, 9.037, 10.032], [4.459, 1.349, 6.894], [0.238, 8.012, 12.538], [0.972, 0.906, 5.617], [2.93, 0.217, 9.49], [0.024, 10.211, 6.196], [1.329, 4.469, 12.41], [4.045, 9.175, 6.664], [3.532, 1.739, 12.492], [6.815, 3.069, 7.673], [0.403, 8.743, 5.674], [2.076, 5.134, 8.034], [9.358, 0.05, 8.885], [3.682, 5.298, 8.256], [0.218, 3.483, 5.481], [10.279, 6.094, 5.792], [7.656, 1.917, 5.554], [2.247, 9.268, 9.833], [9.688, 5.778, 13.103], [4.909, 8.059, 14.212], [2.168, 2.089, 11.718], [0.621, 7.326, 6.414], [4.078, 5.498, 9.816], [4.212, 3.054, 13.143], [4.491, 0.676, 9.793], [5.528, 8.737, 11.581], [2.228, 7.192, 6.204], [9.537, 7.019, 12.086], [4.264, 2.882, 6.365], [7.805, 0.562, 6.419], [8.265, 0.832, 7.964], [8.862, 1.768, 11.188], [5.193, 2.096, 9.489], [6.396, 4.416, 9.849], [6.435, 10.212, 6.415], [4.238, 3.925, 7.622], [1.41, 9.077, 12.7], [4.31, 6.599, 7.503], [9.807, 6.81, 10.465], [3.308, 7.849, 7.213], [1.0, 3.205, 11.5], [10.09, 7.984, 9.379], [9.758, 0.833, 10.203], [7.058, 3.302, 6.102], [6.556, 7.494, 11.443], [2.627, 9.037, 11.466], [5.545, 3.432, 5.486], [0.199, 7.421, 7.999], [8.047, 0.982, 12.311], [9.61, 7.627, 20.512], [1.694, 4.112, 20.409], [4.084, 4.075, 22.713], [0.202, 4.078, 24.187], [5.693, 9.259, 20.136], [3.118, 7.552, 18.877], [5.5, 5.83, 22.23], [2.97, 5.825, 22.425], [2.644, 0.574, 24.236], [6.855, 7.541, 20.326], [6.748, 2.324, 23.813], [0.532, 5.826, 20.11], [8.221, 5.825, 22.425], [6.749, 9.323, 23.813], [2.16, 3.708, 14.717], [1.599, 0.586, 20.17], [9.628, 5.782, 18.683], [7.893, 7.573, 24.237], [5.453, 4.078, 24.185], [5.497, 2.328, 22.228], [3.181, 4.247, 18.952], [1.499, 9.322, 23.815], [5.163, 3.568, 18.385], [7.735, 3.436, 16.849], [1.498, 5.824, 23.816], [4.085, 7.575, 22.714], [4.399, 5.942, 18.695], [6.883, 0.496, 20.494], [1.498, 2.324, 23.813], [0.203, 0.578, 24.186], [7.254, 9.344, 18.657], [9.336, 4.075, 22.713], [9.335, 7.576, 22.713], [0.202, 7.579, 24.189], [0.248, 2.329, 22.23], [8.76, 2.138, 14.653], [9.571, 0.666, 20.452], [8.334, 7.42, 18.884], [5.772, 5.777, 20.122], [2.971, 9.324, 22.425], [7.406, 2.166, 18.824], [8.326, 4.144, 18.971], [7.894, 0.574, 24.236], [9.648, 3.998, 20.56], [1.758, 0.239, 15.163], [4.33, 4.02, 20.622], [2.643, 7.572, 24.238], [2.97, 2.326, 22.424], [6.911, 4.037, 20.432], [8.22, 9.325, 22.425], [3.175, 0.382, 18.577], [2.644, 4.074, 24.239], [1.9, 5.794, 18.541], [9.334, 0.576, 22.712], [4.327, 0.646, 20.502], [5.689, 2.285, 20.111], [5.223, 1.145, 18.124], [4.084, 0.576, 22.712], [5.452, 0.579, 24.186], [0.25, 5.829, 22.231], [8.221, 2.326, 22.423], [5.452, 7.578, 24.189], [0.616, 9.292, 20.106], [0.249, 9.328, 22.229], [1.546, 6.433, 14.694], [9.726, 9.422, 18.562], [6.749, 5.824, 23.815], [5.499, 9.328, 22.23], [4.338, 7.596, 20.614], [2.415, 2.399, 18.616], [7.894, 4.074, 24.238], [0.702, 2.406, 20.049], [3.385, 0.603, 13.648], [0.65, 9.215, 15.888], [4.421, 9.17, 18.629], [3.041, 0.341, 16.563], [1.655, 7.55, 20.381], [0.874, 10.47, 13.198], [8.691, 7.757, 16.836], [9.445, 9.378, 16.54], [0.541, 1.579, 15.882], [3.377, 7.1, 14.955], [1.91, 9.23, 18.531], [7.164, 5.783, 18.579], [0.656, 4.94, 14.16], [10.017, 2.793, 18.295], [4.102, 5.408, 14.532], [7.643, 0.712, 14.199], [8.541, 9.739, 14.84], [3.364, 7.441, 16.677], [4.533, 9.458, 13.044], [6.48, 1.285, 15.579], [4.598, 3.19, 15.79], [5.953, 10.41, 13.562], [8.759, 0.706, 17.122], [9.547, 2.614, 16.37], [2.566, 8.68, 13.865], [8.236, 0.42, 19.103], [5.944, 2.482, 16.985], [10.167, 4.256, 15.604]]}, "run_times": ["melt and quench of 2 cells with the learned potential PET-MAD, 64 runs (172 atoms): 2,169 to 5,211 s each on 4 vCPUs (AMD EPYC, Intel Xeon).", "r²SCAN relaxation, 128 runs (172 atoms): 123 to 933 s each on 16 vCPUs (AMD EPYC, Intel Xeon).", "HSE06 single point, 4 runs (172 atoms): 501 to 856 s each on 16 vCPUs (AMD EPYC, Intel Xeon)."]}